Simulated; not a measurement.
{"formula": "Sc3NbO", "space_group": "Pm-3m", "property": "plasma frequency and Fermi velocity", "method": {"name": "r²SCAN", "program": "The DFT code and BoltzTraP2 26.3.1", "known_error": "In our tests on 28 metals, its plasma frequencies missed the measured ones by 13% in the median and were mostly too high, most of all in the magnets Fe and FeSn, at 1.7 and 2.6 times the measured."}, "notes": ["BoltzTraP2 interpolated the bands from 110 irreducible k-points. The sums over the Fermi surface are at 300 K, without spin–orbit coupling. The plasma frequency is Drude's, unscreened. All electrons are taken to have one mean free path λ, which isn't calculated. Correlations that make electrons heavier are left out.", "These are the figures of the magnetic order that is given, and can change much with that order.", "The remaining notes are on the crystal's structure and ground state.", "r²SCAN can give a metal moments that are too large, or that the real one lacks, and can choose the wrong order."], "values": {"plasma_frequency_eV": 3.66, "rms_fermi_velocity_1e5_m_per_s": 3.25, "resistivity_times_mean_free_path_1e-16_ohm_m2": 13.0, "spin_polarisation_of_current_percent": -9}, "structure": {"cell": {"a": 4.429}, "sites": [["Sc", "3c", 0, 0.5, 0.5], ["Nb", "1a", 0, 0, 0], ["O", "1b", 0.5, 0.5, 0.5]], "relaxed_in": "r²SCAN", "starting_structure": "a calculated one from the Alexandria database"}, "ground_state": {"method": "r²SCAN", "program": "dft", "energy_above_hull_meV_per_atom": 127, "magnetic_order": "ferromagnetic"}, "notes_on_the_results": {"notes": ["The mean plasma frequency is 2.47 eV for the majority spin and 2.70 eV for the minority spin, which add in squares. In these sums the two spins have 0.23 and 0.62 states per eV and atom, with root-mean-square velocities of 4.23 and 2.80 × 10⁵ m/s. With one relaxation time, the current's spin polarisation is 9%, in favour of the minority spin."]}, "run_times": {"this_property": ["r²SCAN single point with band energies, 2 runs (5 atoms, 11×11×11 k-mesh, spin-polarised): 13 s (bands at 44 k-points) and 14 s (bands at 110 k-points) on 4 vCPUs (AMD EPYC).", "r²SCAN single point with band energies (5 atoms, 11×11×11 k-mesh, bands at 320 k-points, spin-polarised): 9 s on 16 vCPUs (AMD EPYC).", "BoltzTraP2, band interpolation and Boltzmann transport, 2 runs (5 atoms, 10 bands): 6 s (44 irreducible k-points) and 7 s (110 irreducible k-points) on 4 vCPUs (Intel Xeon).", "Together these used 5.1 vCPU-minutes."]}}